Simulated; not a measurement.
{"formula": "Mn3V2O8", "space_group": "Cmce", "property": "lattice thermal conductivity", "of": {"temperature_K": 600}, "method": {"name": "the phonons' Boltzmann equation with three-phonon, four-phonon and isotope scattering but none by spins, and wave-like tunnelling between branches, on forces from r²SCAN+U", "program": "The DFT code, phono3py 4.13 and FourPhonon 1.3, with our own scripts for the force constants", "known_error": "In our test of r²SCAN near 300 K on 7 crystals with such strongly damped phonons, it was typically a factor of 1.4 from the measured value, and mostly too low. None of those was a metal or a magnet, or held hydrogen."}, "notes": ["The conductivity is a mean over directions, for the perfect lattice as it is at 0 K, whether or not that survives to this temperature.", "The force constants were fitted to the forces in 54 randomly displaced supercells, with Born charges found by perturbation theory with PBEsol+U, on the crystal as relaxed in that, with a U of 3.9 eV on Mn and 2.4 eV on V.", "The forces are those of the ferrimagnetic state that was calculated, at 0 K. Heat that the spins carry is left out, and so is their scattering of phonons. That scattering would lower the lattice's part, above all where the spins are disordered. In our test at 300 K, MnF₂, MnO and MnTe, and NiO and Fe₂O₃ with a U, came out at 0.7 to 1.4 times their measured conductivities, but Cr₂O₃ at 3.4 times.", "The strongest bonds set the cubic forces' share, which says little of a loosely held atom.", "The carriers' medians are weighted by the heat that each mode carries, and that of the free path needn't be the product of the other two. These medians follow whichever modes still carry the heat, so more scattering can raise them.", "Branches are counted from the lowest at each wavevector.", "The phonons' mesh has 210 wavevectors, and a listed mode's share of the heat is that of all its equivalent wavevectors together. The modes nearest Γ also stand for the longer waves that the mesh misses, so their shares, and those of the lowest frequencies, depend on the mesh.", "Tunnelling between branches is in the conductivity, and is left out of the shares of the heat and of the medians.", "The grains' walls are taken to scatter every phonon. The values by axis within one grain have the bulk crystal's tunnelling.", "An element's sites are numbered in the order in which the structure lists them.", "The heat capacity and the diffusivity too are the vibrations' alone.", "Wavevectors q are in the reciprocal axes of the conventional cell.", "The remaining notes are on the crystal's structure and ground state.", "A non-collinear magnetic order, of which none was calculated, may be lower.", "In our tests on oxides of divalent Mn or Ni, the gap in r²SCAN with a U was mostly too narrow, by up to 1.8 eV.", "r²SCAN+U can choose the wrong magnetic order, or give one to a crystal that really has none."], "caution": "Some of these results are doubtful; see the notes after them.", "values": {"conductivity_W_per_m_K": 2.3, "conductivity_by_axis_W_per_m_K": {"a": 2.2, "b": 2.0, "c": 2.5}, "isotopically_pure_conductivity_W_per_m_K": 2.3, "conductivity_in_100_nm_grains_W_per_m_K": 1.9, "conductivity_by_axis_within_one_100_nm_grain_W_per_m_K": {"a": 2.0, "b": 1.7, "c": 2.0}, "frequency_below_which_heat_is_carried_in_100_nm_grains_cm-1": {"50%": 69, "90%": 220}, "percent_of_heat_by_the_lowest_three_branches_in_100_nm_grains": 71, "lattice_thermal_diffusivity_mm2_per_s": 0.71, "isochoric_heat_capacity_MJ_per_m3_K": 3.21, "heat_carriers": {"median_free_path_nm": 15, "median_speed_km_per_s": 3.1, "median_lifetime_ps": 4.3, "percent_of_heat_capacity_that_carries_half_the_heat": 0.42}, "frequency_below_which_heat_is_carried_cm-1": {"50%": 62, "90%": 173}, "percent_of_heat_by_frequency_cm-1": {"0 to 50": 38, "50 to 100": 41, "100 to 150": 9, "150 to 200": 4, "200 to 250": 2, "250 to 300": 1, "300 to 350": 1, "over 350": 4}, "percent_of_heat_by_branch": {"1": 24, "2": 31, "3": 22, "4": 4, "5": 2, "6": 1, "7 to 78": 17}, "modes_that_carry_the_most_heat": [{"branch": 1, "at": "q = (0, 0, 1/5)", "equivalent_wavevectors": 2, "frequency_cm-1": 25, "speed_km_per_s": 3.2, "lifetime_ps": 41, "percent_of_heat": 5.4}, {"branch": 2, "at": "q = (0, 1/3, 0)", "equivalent_wavevectors": 2, "frequency_cm-1": 31, "speed_km_per_s": 3.1, "lifetime_ps": 30, "percent_of_heat": 5.0}, {"branch": 3, "at": "q = (1/7, 0, 1/5)", "equivalent_wavevectors": 4, "frequency_cm-1": 69, "speed_km_per_s": 6.0, "lifetime_ps": 4.9, "percent_of_heat": 4.0}, {"branch": 2, "at": "q = (0, 0, 1/5)", "equivalent_wavevectors": 2, "frequency_cm-1": 28, "speed_km_per_s": 3.5, "lifetime_ps": 24, "percent_of_heat": 3.9}, {"branch": 3, "at": "q = (0, 0, 1/5)", "equivalent_wavevectors": 2, "frequency_cm-1": 50, "speed_km_per_s": 6.1, "lifetime_ps": 7.2, "percent_of_heat": 3.5}, {"branch": 2, "at": "q = (1/7, 1/3, 1/5)", "equivalent_wavevectors": 8, "frequency_cm-1": 51, "speed_km_per_s": 3.3, "lifetime_ps": 6.8, "percent_of_heat": 3.3}, {"branch": 3, "at": "q = (0, 1/3, 1/5)", "equivalent_wavevectors": 4, "frequency_cm-1": 77, "speed_km_per_s": 5.4, "lifetime_ps": 4.3, "percent_of_heat": 3.3}, {"branch": 2, "at": "q = (1/7, 0, 0)", "equivalent_wavevectors": 2, "frequency_cm-1": 28, "speed_km_per_s": 3.6, "lifetime_ps": 19, "percent_of_heat": 3.2}], "heat_capacity_weighted_anharmonic_linewidth_percent_of_frequency": 6.0, "cubic_forces_at_classical_thermal_displacements_percent_of_harmonic": 23, "four_phonon_percent_of_heat_carrying_phonons_scattering": 11, "tunnelling_percent_of_conductivity": 28}, "structure": {"cell": {"a": 6.223, "b": 11.736, "c": 8.473}, "sites": [["Mn", "4a", 0, 0, 0], ["Mn", "8e", 0.25, 0.1365, 0.25], ["V", "8f", 0, 0.121, 0.6188], ["O", "8f", 0, 0.0018, 0.7499], ["O", "8f", 0, 0.2466, 0.7235], ["O", "16g", 0.2239, 0.1173, 0.5027]], "relaxed_in": "r²SCAN+U (U = 1.7 eV on Mn and 1 eV on V)", "starting_structure": "a measured one from the Crystallography Open Database"}, "ground_state": {"method": "r²SCAN+U", "program": "dft", "energy_above_hull_meV_per_atom": 0, "magnetic_order": "ferrimagnetic", "kind_of_order_is_decided_in_this_method": false}, "notes_on_the_results": {"notes": ["The conductivity would be 9% higher without four-phonon scattering, and unchanged in the relaxation-time approximation.", "Our own correction for the longest sound waves, which phono3py's mesh samples poorly, gives 14% of the conductivity.", "Tunnelling isn't calculated again for the mean values without four-phonon scattering, with one isotope of each element and in grains, but is held at 0.63 W/(m K).", "By the fitted force constants, the lowest optical mode at Γ is 108 cm⁻¹, moving the atoms mostly along b, with 52% of its kinetic energy on Mn (52% on Mn2), 25% on O (15% on O2) and 23% on V; and the lowest mode of the waves that double the cell, at q = (0, 0, 1/2), is 61 cm⁻¹, moving the atoms mostly along b, with 48% of its kinetic energy on Mn (29% on Mn2 and 19% on Mn1), 29% on O (13% on O3) and 23% on V.", "At 600 K its phonons are strongly damped. Heat then also shifts their frequencies, which is left out, and can change the value by a third or more.", "A separate calculation of its harmonic spectrum, by frozen waves, found no imaginary mode at its own wavevectors.", "The remaining notes are on the crystal's structure and ground state.", "The magnetic order is undecided, since the lowest states are too close to rank with confidence.", "The gap depends on the order: in r²SCAN+U and on the same k-points, another state, with opposed spins and no net moment, has a gap that is 0.27 eV wider."]}, "run_times": {"this_property": ["Drawing of randomly displaced supercells: 2 s on 4 vCPUs (AMD EPYC).", "r²SCAN+U single point, 6 runs (spin-polarised): from 73 s (78 atoms, 2×2×2 k-mesh) to 3.3 min (104 atoms, 2 k-points) on 4 vCPUs, summing to 13 min.", "r²SCAN+U single point, 52 runs (spin-polarised): from 16 s (78 atoms, 4 k-points) to 90 s (130 atoms, 6 k-points) on 16 vCPUs, summing to 36 min.", "PBEsol+U single point (26 atoms, 36 k-points, spin-polarised): 18 s on 4 vCPUs (AMD EPYC).", "PBEsol+U single point (26 atoms, 144 k-points, spin-polarised): 15 s on 16 vCPUs (AMD EPYC).", "PBEsol+U relaxation (26 atoms, 36 k-points, spin-polarised, 5 steps): 13 s on 16 vCPUs (AMD EPYC).", "PBEsol+U single point with band energies, 3 runs (26 atoms, 144 k-points, spin-polarised): from 15 s (bands at 10 k-points) to 23 s (bands at 58 k-points) on 16 vCPUs (AMD EPYC), summing to 55 s.", "PBEsol+U DFPT permittivity and Born charges with their ground state (26 atoms, 72 k-points, 288-point k-mesh for the field's response in a reduced basis, spin-polarised): 10 min on 16 vCPUs (AMD EPYC).", "phono3py and FourPhonon, phonon Boltzmann transport with three-phonon scattering and randomly sampled four-phonon processes, after a fit of force constants to given forces (26 atoms, 210 three-phonon q-points): 3.5 min on 16 vCPUs (AMD EPYC).", "Together these used 15 vCPU-hours."]}}